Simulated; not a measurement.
{"property": "migration barrier of a dopant or an impurity", "host": "YF3", "host_structure": "orthorhombic", "guest": "O", "defect": "interstitial O", "charge": 0, "unpaired_electrons": 0, "choice_of_charge": "A rough first look in r²SCAN tried the charges +2, 0 and −2. This one was taken as the lowest of those over part of the gap. It needn't be the stable one at a given Fermi level.", "definition": "The highest point of the lowest path that was found on which the guest can travel without end in at least one direction, counted from the defect's lowest form (a form is a relaxed local minimum), at a fixed charge and spin. As for diffusion in equilibrium, the path needn't pass through that form, though a guest that starts there has to get out of it first. The guest may take a host atom's site while that atom stays beside it (within 3.3 Å for the lowest form, unless the path has a lower one, and about 4.6 Å on the way, or 0.3 Å more in the larger cell). It leaves out the energy to form the defect, and any trapping at others.", "method": "Plane-wave PAW DFT in our DFT code, on the host's r²SCAN lattice, with the supercell fixed and all atoms free. Forms were relaxed from many starts and joined by climbing-image elastic bands, in r²SCAN at 420 eV, in 64 sites with one mean-value k-point. The search then went on from its low forms and hops in 256 sites with the Γ point. In all it took 158 relaxations and 106 bands in r²SCAN. r²SCAN's barrier is from single points on the deciding structures, at 520 eV with one mean-value k-point. HSE06's adds to each of those the change from r²SCAN to HSE06 in the 64-site cell, where both relaxed the forms and the bands. HSE06 had no search of its own. The barrier has no spin polarisation. Single points at 420 eV, with the searches' k-points, then tested the lowest form and the highest saddle against r²SCAN's triplet and, if that lay under 2.5 eV above, against a start with opposite spins. Warnings about magnetism can come from those. There is no zero-point, thermal, spin–orbit or added dispersion term.", "known_errors": "Against measured barriers of interstitials, r²SCAN missed 13 in covalent semiconductors, mostly silicon, by 0.11 eV on average (at worst 0.75 too low); 5 of H, Li and He in TiO₂, SnO₂ and In₂O₃ by 0.42 eV on average (at worst 1.15 too low); and 10 loosely measured ones, most in nitrides, by 0.43 eV on average (at worst 1.15 too low). HSE06 did about as well. None was of a halogen or in HfO₂, ZrO₂ or Al₂O₃, and a measured barrier can include trapping or be along a harder direction. The search can miss a lower form or path. A second one, with other random starts and twice the effort, moved 3 of 97 barriers by over 0.1 eV. VASP, on the same structures, came within 0.02 eV of 18 r²SCAN barriers of closed-shell defects in hosts with a gap, on average, and 0.11 at worst.", "migration_barrier_eV": {"r2SCAN": 0.74, "HSE06": 0.74}, "r2SCAN_barrier_is_for_travel": "in all three dimensions, to within about 0.05 eV", "directions": {"about": "These are r²SCAN's as relaxed, and those by extent count from form A. Directions and planes are in the conventional cell, and stand for their equivalents, which together may span more dimensions than one path does. All but the lowest had a lighter search, and so are upper bounds.", "r2SCAN_barriers_by_extent_of_travel_eV": {"along [0 1 0]": 0.74, "in all three dimensions": 0.75}}, "path": {"about": "Structures and energies here are r²SCAN's as relaxed, before the final single points, and energies count from form A. A letter stands for all of a form's copies by symmetry, and a hop may be taken either way. Up to five of the lowest forms are listed, with those on the path. Other atoms than those named may lie well off their sites.", "forms": {"A": {"r2SCAN_energy_eV": 0.0, "is": "O 0.8 Å from a site of F, with a displaced F atom 1.5 Å from it. Nearest to the guest are 1 F at 1.49 Å."}, "B": {"r2SCAN_energy_eV": 0.01, "is": "O 0.7 Å from a site of F, with a displaced F atom 1.5 Å from it. Nearest to the guest are 1 F at 1.46 Å."}, "C": {"r2SCAN_energy_eV": 0.09, "is": "O on a site of F, with a displaced F atom 1.4 Å from it. Nearest to the guest are 1 F at 1.45 Å."}, "D": {"r2SCAN_energy_eV": 0.22, "is": "O on a site of F, with a displaced F atom 1.5 Å from it. Nearest to the guest are 1 F at 1.46 Å."}, "E": {"r2SCAN_energy_eV": 0.28, "is": "O on a site of F, with a displaced F atom 1.5 Å from it. Nearest to the guest are 1 F at 1.47 Å."}, "F": {"r2SCAN_energy_eV": 0.55, "is": "O 0.9 Å from a site of F. Nearest to the guest are 1 F at 1.49 Å."}}, "hops": [{"hop": 1, "between": ["A", "B"], "largest_moves": "F by 1.2 Å and O by 1.2 Å", "r2SCAN_energies_along_it_eV": [0.0, 0.14, 0.09, 0.12, 0.07, 0.01]}, {"hop": 2, "between": ["B", "D"], "largest_moves": "O by 2.4 Å and F by 1.2 Å", "r2SCAN_energies_along_it_eV": [0.01, 0.11, 0.1, 0.09, 0.09, 0.43, 0.74, 0.63, 0.38, 0.22], "is_the_highest": true}, {"hop": 3, "between": ["D", "F"], "largest_moves": "F by 0.9 Å and O by 0.8 Å", "r2SCAN_energies_along_it_eV": [0.22, 0.28, 0.48, 0.57, 0.55]}, {"hop": 4, "between": ["B", "F"], "largest_moves": "O by 1.9 Å", "r2SCAN_energies_along_it_eV": [0.01, 0.11, 0.1, 0.15, 0.27, 0.63, 0.55]}, {"hop": 5, "between": ["B", "B"], "largest_moves": "F by 1.0 Å and O by 0.7 Å", "r2SCAN_energies_along_it_eV": [0.01, 0.06, 0.12, 0.05, 0.01]}], "a_sequence_of_hops_that_repeats": [1, 2, 3, 4, 5, 1], "at_the_highest_saddle": "Nearest to the guest are 2 F at 1.68 to 1.82 Å.", "in_HSE06": "Its value is from another path than this one, which comes close in r²SCAN."}, "r2SCAN_as_relaxed_by_sites_in_the_supercell_eV": {"64": 0.75, "256": 0.74, "64, for the larger cell's form and saddle": 0.75}, "structures": {"about": "The cells are the host's r²SCAN ones. The atoms are those within 4.5 Å of the guest, in Å from it, as r²SCAN relaxed them. The saddle needn't lie beside the lowest form.", "space_group": "Pnma (62)", "conventional_cell_ang": [[6.374, 0.0, 0.0], [0.0, 6.862, 0.0], [0.0, 0.0, 4.377]], "supercell_ang": [[12.748, 0.0, -8.754], [-12.748, 0.0, -8.754], [0.0, 13.723, 8.754]], "lowest_form": ["O 0.00 0.00 0.00", "F -1.13 0.86 -0.44", "F 1.73 -0.97 0.86", "Y 0.38 0.35 -2.27", "Y 0.39 0.36 2.28", "F 0.65 -1.88 -1.52", "F 1.73 1.69 0.89", "F -1.58 -0.89 1.96", "F 0.58 2.50 -1.40", "F -1.53 1.63 1.92", "F -1.53 -0.90 -2.43", "F 2.57 0.36 -1.56", "F -0.35 -3.03 0.63", "Y -3.02 0.36 0.68", "F -2.66 -1.74 -0.23", "F -1.54 1.73 -2.59", "F 0.55 -1.79 3.00", "Y 3.55 0.37 0.52", "Y 1.87 -3.08 -0.02", "Y -1.32 -3.05 -1.63", "F -2.74 2.53 -0.25", "F -0.37 3.77 0.64", "F 2.58 0.35 2.89", "F 0.55 2.52 3.01", "F 1.66 -0.91 -3.64", "F -3.87 0.37 -1.47", "F 3.77 -1.79 -0.28", "Y 1.86 3.79 0.00", "F 1.65 1.65 -3.61", "Y -1.34 -3.05 2.72", "Y -1.35 3.79 -1.65", "F -0.65 0.37 4.30"], "highest_saddle": ["O 0.00 0.00 0.00", "F -0.84 -1.14 0.90", "F 0.76 1.53 -0.64", "Y -0.31 1.39 1.67", "F -1.81 -0.09 -1.66", "F 1.57 -0.03 1.91", "F 0.32 -2.22 -1.36", "Y 1.32 -2.12 0.93", "F 2.67 -0.85 -0.42", "F -2.54 1.27 0.91", "F 1.53 -0.02 -2.58", "Y -1.90 -2.24 -0.79", "Y -0.36 1.26 -2.89", "F -1.63 2.51 -1.45", "F -1.62 0.02 2.96", "Y 2.92 1.28 -1.28", "F 1.61 2.58 1.78", "F -0.55 3.44 0.76", "F -0.57 -3.51 0.65", "F 0.35 -2.17 3.04", "F -0.55 -0.89 -3.70", "F -3.75 -0.92 -0.39", "Y -3.53 1.25 -1.17", "F 1.59 2.54 -2.69", "F -2.91 -2.22 1.70", "F 0.65 1.33 3.85", "F 3.85 1.28 0.82", "Y 1.33 -2.17 -3.42", "F -1.68 2.59 2.96", "F 2.62 -3.42 -0.44", "F 2.66 3.43 -0.45", "F 3.51 -2.16 1.62", "Y 2.88 1.27 3.18"]}, "warnings_in_any_run_including_those_set_aside": {"cutoff_below_recommended": "The cutoff of 420 eV is below the recommended 500 eV.", "changed_orbitals": "An atom's p, d or f electrons moved to other orbitals or atoms between two SCF runs.", "barrier_in_doubt": "The path is highest at an end point, so it has no barrier, to the accuracy of force_tolerance.", "neb_end_point": "The last end point is at least 0.283 eV higher than another geometry on the same side of the energy maximum, so the barrier from this end point is underestimated.", "lost_moment": "An atom or the cell lost its initial magnetic moment."}, "run_times": ["a first look at one charge, with several r²SCAN relaxations side by side, in our DFT code (65 atoms): 265 s on 16 vCPUs (AMD EPYC).", "a stretch of the search, which is many r²SCAN relaxations and elastic bands, in our DFT code, 3 runs (65 to 257 atoms): 2,166 to 6,191 s each on 16 vCPUs (AMD EPYC).", "r²SCAN single point, in our DFT code, 2 runs (65 atoms): 15 to 19 s each on 16 vCPUs (AMD EPYC).", "r²SCAN single point, at the higher cutoff and on the finer mesh, in our DFT code, 9 runs (257 atoms): 82 to 107 s each on 16 vCPUs (AMD EPYC).", "relaxations in r²SCAN and then in HSE06, in our DFT code, 3 runs (65 atoms): 51 to 71 s each on 16 vCPUs (AMD EPYC).", "elastic bands in r²SCAN and then in HSE06, with their ends' relaxations, in our DFT code, 6 runs (65 atoms): 182 to 331 s each on 16 vCPUs (AMD EPYC).", "HSE06 single point, in our DFT code (65 atoms): 44 s on 16 vCPUs (AMD EPYC).", "r²SCAN single points that test a closed shell against spin-polarised states, in our DFT code, 2 runs (65 to 257 atoms): 37 to 252 s each on 16 vCPUs (AMD EPYC).", "r²SCAN and HSE06 single points that test a closed shell against spin-polarised states, in our DFT code (65 atoms): 118 s on 16 vCPUs (AMD EPYC)."]}